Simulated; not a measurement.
{"formula": "Mg2Be3(PO4)3(OH)·6H2O", "space_group": "P6_3", "property": "orbital make-up of the electronic states", "method": {"name": "r²SCAN, with Löwdin's projections of the states", "program": "our DFT code", "known_error": "In our tests on 61 crystals, our DFT code and VASP agreed within 0.05 eV on a centre and 1 point on a share nine times in ten, but another choice of orbitals often changes a share by 10 to 60% of itself, and typically moves a centre by 0.1 eV, or by 0.3 for an early metal's d and 0.7 for a metal's p."}, "notes": ["Our DFT code projects the states on free atoms' orbitals, made orthogonal by Löwdin's method, and our own script averages over energy, so counts and shares are approximate.", "A shell's centre is the mean energy of the middle 80% of its filled states, over all its element's atoms, and its marks are the means around their 10% and 90% points. Its count includes its share of the bonds, so a formally empty shell has one too.", "What a shell has below the lowest energy that is counted, as in the 2s bands of N, O and F, is left out, so its count can be short.", "Energies are from the valence-band top, and states are counted down to −12 eV. A shell may have gaps between its marks, so its centre is a mean and needn't be a level. Weight in a distant band can pull a mark far out, and the centre too.", "The shares of the highest filled and the lowest empty state are means over any states that are degenerate with them. Those within 0.3 eV can differ, since a flatter band nearby can outweigh that state.", "The remaining notes are on the crystal's structure and ground state.", "The gap in r²SCAN is typically 20 to 30% too narrow, by our tests."], "caution": "Some of these results are doubtful; see the notes after them.", "structure": {"cell": {"a": 9.918, "c": 8.091}, "sites": [["Mg", "2b", "1/3", "2/3", 0.0008], ["Mg", "2b", "1/3", "2/3", 0.3543], ["Be", "6c", 0.0783, 0.1949, 0.8261], ["H", "2a", 0, 0, 0.5], ["H", "6c", 0.0708, 0.4647, 0.8861], ["H", "6c", 0.0789, 0.6233, 0.8307], ["H", "6c", 0.1182, 0.3973, 0.5125], ["H", "6c", 0.1603, 0.5366, 0.6291], ["P", "6c", 0.1255, 0.3146, 0.1494], ["O", "2a", 0, 0, 0.3802], ["O", "6c", 0.0044, 0.7395, 0.7815], ["O", "6c", 0.0115, 0.7997, 0.1653], ["O", "6c", 0.0559, 0.2896, 0.9741], ["O", "6c", 0.1401, 0.5703, 0.8447], ["O", "6c", 0.1642, 0.5097, 0.5135], ["O", "6c", 0.242, 0.4873, 0.1741]], "relaxed_in": "r²SCAN", "starting_structure": "a calculated one from the Materials Project"}, "values": {"filled_shells": {"H 1s": {"electrons_per_atom": 0.4, "centre_eV": -6.58, "lower_mark_eV": -7.7, "upper_mark_eV": -3.8}, "P 3p": {"electrons_per_atom": 1.1, "centre_eV": -4.78, "lower_mark_eV": -5.9, "upper_mark_eV": -2.3}, "O 2p": {"electrons_per_atom": 5.1, "centre_eV": -2.91, "lower_mark_eV": -6.7, "upper_mark_eV": -0.5}}, "shares_within_0.3_eV_of_the_valence_band_top_percent": {"O 2p": 98, "the rest": 2}, "shares_within_0.3_eV_of_the_conduction_band_bottom_percent": {"H 1s": 30, "O 2p": 3, "the rest": 67}, "shares_of_the_highest_filled_state_percent": {"O 2p": 98, "the rest": 2}, "shares_of_the_lowest_empty_state_percent": {"H 1s": 31, "O 2p": 1, "the rest": 67}}, "ground_state": {"method": "r²SCAN", "program": "our DFT code", "energy_above_hull_meV_per_atom": 0, "magnetic_order": "none"}, "notes_on_the_results": {"notes": ["The rest of the states lies in shells that aren't named, such as most elements' outer s, or in no orbital, as between the atoms. At the conduction-band bottom it is so large that the named shells are a poor description. Most metals' empty p shells aren't projected on, so their neighbours' counts and shares take in part of that weight."]}, "run_times": {"this_property": ["Our DFT code, r²SCAN single point with density of states (80 atoms, 3×3×3 k-mesh, 7×7×7 k-mesh for the density of states): 2.0 min on 16 vCPUs (AMD EPYC)."]}}